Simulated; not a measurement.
{"formula": "Ag2SeO3", "space_group": "P2_1/c", "property": "relaxed structure and formation energy", "method": {"name": "r²SCAN", "program": "dft", "known_error": "On oxides and halides in our tests, it missed measured formation enthalpies by 0.07 eV per atom and volumes by 1% on average. Its competing phases and elements may have used any of our builds. Put on one zero, their energies agreed within 0.13 meV per atom in nine of ten, but about one magnetic run in fifty ended in another state."}, "notes": ["The hull is built from a list of measured and predicted phases of these elements, in the same method. Most of those were relaxed by a learned potential and then loosely by DFT, which in a few left the potential's cell as it was.", "In our tests the cohesive energies of 22 transition metals missed by 0.4 eV per atom on average, and a compound carries its elements' errors in proportion.", "A label such as Ag1 counts that element's sites, in the structure's order.", "The formation energy is relative to fcc Ag, trigonal Se and O₂ molecules.", "Our list of phases has no other structure of this formula, so none was compared.", "r²SCAN puts Cu's and Ag's filled d levels too high, so such a compound's gap is typically 0.8 to 1.5 eV too narrow, and can close."], "structure": {"cell": {"a": 4.821, "b": 10.358, "c": 6.986, "beta": 89.7}, "sites": [["Ag", "4e", 0.2293, 0.0848, 0.1271], ["Ag", "4e", 0.2217, 0.7492, 0.0965], ["Se", "4e", 0.2515, 0.0924, 0.6578], ["O", "4e", 0.1034, 0.6064, 0.8557], ["O", "4e", 0.2739, 0.5347, 0.313], ["O", "4e", 0.3124, 0.2186, 0.812]], "relaxed_in": "r²SCAN", "before_relaxation": {"source": "a calculated one from the Materials Project", "space_group": "P2_1/c", "cell": {"a": 5.007, "b": 10.198, "c": 7.439, "beta": 93.57}, "sites": [["Ag", "4e", 0.2275, 0.0633, 0.1105], ["Ag", "4e", 0.2278, 0.746, 0.119], ["Se", "4e", 0.2353, 0.1062, 0.6542], ["O", "4e", 0.1146, 0.6181, 0.8664], ["O", "4e", 0.2726, 0.5187, 0.3134], ["O", "4e", 0.3043, 0.2434, 0.7882]]}}, "values": {"formation_energy_eV_per_atom": -0.561, "energy_above_hull_meV_per_atom": 0, "cohesive_energy_eV_per_atom": 3.36, "band_gap_eV": 2.21, "gap_is_direct": false, "least_direct_gap_eV": 2.28, "density_g_per_cm3": 6.53, "volume_Å3_per_atom": 14.53, "magnetic_order": "none", "dimensions_of_bonding": 3, "is_polar": false, "nearest_neighbours_Å": {"Se–O": 1.71, "Ag–O": 2.31}, "neighbours": {"Ag1": "6 O at 2.45 to 2.63 Å and 1 Ag at 3.19 Å", "Ag2": "6 O at 2.31 to 3.00 Å and 1 Ag at 3.19 Å", "Se": "3 O (1 at 1.71 and 2 at 1.72 Å) [SeO₃ trigonal pyramid]", "O1": "1 Se at 1.72 Å and 3 Ag (1 at 2.31, 1 at 2.41 and 1 at 2.61 Å)", "O2": "1 Se at 1.71 Å and 5 Ag at 2.49 to 3.00 Å", "O3": "1 Se at 1.72 Å and 4 Ag at 2.36 to 2.67 Å"}, "shortest_distances_of_other_pairs_Å": {"Ag–Se": 3.28}, "lowest_mixture_of_other_formulas": [{"formula": "Ag2SeO4", "space_group": "Fddd", "share_of_atoms": 0.583, "formation_energy_eV_per_atom": -0.54, "structure_is_from": "the Materials Project"}, {"formula": "SeO2", "space_group": "P4_2/mbc", "share_of_atoms": 0.25, "formation_energy_eV_per_atom": -0.705, "structure_is_from": "the Materials Project"}, {"formula": "Ag", "share_of_atoms": 0.167}], "energy_above_that_mixture_meV_per_atom": -70}, "measured": ["Measured: band gap 3.72 eV (powder, diffuse reflectance).", "Measured: density 5.93 g/cm³ (298 K).", "Measured: formation enthalpy -365 kJ/mol.", "Measured: formation enthalpy -87.3 kcal/mol, or -0.631 eV/atom (298 K).", "Measured: volume 14.53 Å³/atom (diffraction)."], "notes_on_the_results": {"notes": ["DFT reaches this structure both by itself and after a learned potential has taken the relaxation's first steps. No distortion of lower symmetry was looked for, except any that an order of spins or orbitals brings, so the crystal may be unstable against one.", "Through its 6 O, Ag1 shares edges with 7 Ag and 2 Se, and corners with 6 Ag (Ag–O–Ag 149 to 152°) and 2 Se. Through its 6 O, Ag2 shares edges with 7 Ag and 1 Se, and corners with 4 Ag (Ag–O–Ag 147 to 152°) and 4 Se. Through its 3 O, Se shares edges with 3 Ag, and corners with 6 Ag.", "No moments survive from a start with parallel spins.", "The band gap is indirect, from a point near k = (0.47, 0.28, −0.29) to Γ. The least direct gap lies at Γ. Here k is in the reciprocal axes of the conventional cell."]}, "run_times": {"relaxation_and_ground_state": ["The learned potential PET-MAD, first guess at the structure, which DFT may not use (24 atoms): 15 s on 4 vCPUs (Intel Xeon).", "r²SCAN single point, 3 runs (24 atoms): from 13 s (36 k-points, spin-polarised) to 16 s (120 k-points) on 16 vCPUs (AMD EPYC), summing to 43 s.", "r²SCAN relaxation, 3 runs (24 atoms): from 7 s (16 k-points, 2 steps) to 19 s (36 k-points, 8 steps) on 16 vCPUs (AMD EPYC), summing to 38 s.", "r²SCAN single point with band energies, 2 runs (24 atoms, 36 k-points): 11 s (bands at 32 k-points) and 18 s (bands at 75 k-points) on 16 vCPUs (AMD EPYC).", "r²SCAN single point with band energies (24 atoms, 36 k-points, bands at 9 k-points): 20 s on 4 vCPUs (AMD EPYC).", "Together these used 32 vCPU-minutes."]}}